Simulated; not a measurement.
{"formula": "MnCoAl2", "space_group": "P4/mmm", "property": "surface energy and work function", "of": {"face": "(1 0 0)", "terminations": ["CoAl, with MnAl at 2.01 Å beneath it as cut", "MnAl, with CoAl at 2.01 Å beneath it as cut"]}, "method": {"name": "r²SCAN on a slab", "program": "dft", "known_error": "In our r²SCAN tests on four faces of Fe and Ni, work functions were 0.25 to 1.0 eV too low, and Fe's mean surface energy matched measurement; other magnets' are untested."}, "notes": ["The slab was started in the crystal's magnetic order, and no other was tried at the face.", "The surface stress is rough: in our test on one face of a metal, it went from 0.8 to 1.9 N/m with the mesh and the thickness.", "The moments are sizes, for each element's outermost atoms, however deep those lie. Each is within a sphere whose radius is about 0.4 of its atom's shortest bond, so a change in that bond at the face changes the value by that alone.", "The cut breaks 16.1 Al–Al (2.84 Å), 16.1 Co–Al (2.54 Å), 16.1 Mn–Al (2.54 Å) and 16.1 Mn–Co (2.84 Å) bonds per nm², for the two new faces together.", "The slab's two sides differ, so its energy and stress are their means, and any pair of numbers is in the order of the terminations.", "The slab is bare and stoichiometric. A learned potential (PET-OMat) chose its cut and starting positions, from which r²SCAN relaxed it, with its middle held. A reconstruction may have been missed, and no other thickness was tried.", "The remaining notes are on the crystal's structure and ground state.", "r²SCAN puts the magnetic metals Cr, Fe and Co too low in energy beside many of their compounds, so one that has been made can seem unstable, most of all where that element is among its competing phases.", "r²SCAN can give a metal moments that are too large, or that the real one lacks, and can choose the wrong order."], "caution": "The crystal's structure or ground state is in some doubt; see the notes after the results.", "structure": {"cell": {"a": 4.021, "c": 3.092}, "sites": [["Mn", "1a", 0, 0, 0], ["Co", "1c", 0.5, 0.5, 0], ["Al", "2e", 0, 0.5, 0.5]], "relaxed_in": "r²SCAN", "starting_structure": "a calculated one from the Alexandria database", "slab": {"atoms": 12, "thickness_A": 12.1, "surface_cell": {"a": 3.09, "b": 4.02, "gamma": 90.0}}}, "values": {"mean_surface_energy_J_per_m2": 1.89, "work_function_eV": [4.78, 4.61], "mean_tensile_surface_stress_averaged_over_directions_N_per_m": 1.5, "outer_atoms_move_out_from_slab_middle_A": [{"Co": -0.09, "Al": 0.15}, {"Mn": 0.25, "Al": -0.08}], "moment_within_spheres_of_topmost_atoms_μB": [{"Co": 1.37, "Mn": 3.11}, {"Co": 0.81, "Mn": 3.73}], "their_moment_within_spheres_in_the_crystal_μB": [{"Co": 0.93, "Mn": 2.9}, {"Co": 0.93, "Mn": 2.9}]}, "ground_state": {"method": "r²SCAN", "program": "dft", "energy_above_hull_meV_per_atom": 58, "magnetic_order": "ferrimagnetic"}, "notes_on_the_results": {"notes": ["The remaining notes are on the crystal's structure and ground state.", "Another structure of this formula, one from the Materials Project in space group P4/mmm too but with its atoms arranged differently, lies 37 meV per atom below the crystal."]}, "run_times": {"this_property": ["The learned potential PET-OMat, first guess at the structure, which DFT may not use (4 atoms): 9 s on 4 vCPUs (AMD EPYC).", "The learned potential PET-OMat, screening and relaxations of candidate slabs, 4 runs (at most 96 atoms): from 28 s (1 face) to 2.8 min (13 faces) on 16 vCPUs (AMD EPYC), summing to 4.4 min.", "r²SCAN relaxation in a fixed cell, 5 runs (spin-polarised, cell with vacuum): from 24 s (12 atoms, 108 k-points, 5 steps) to 2.7 min (32 atoms, 48 k-points, 5 steps) on 16 vCPUs, summing to 4.8 min.", "r²SCAN single point, 6 runs (spin-polarised): from 16 s (16 atoms, 196 k-points, cell with vacuum) to 2.0 min (32 atoms, 90 k-points, cell with vacuum) on 16 vCPUs, summing to 5.2 min.", "r²SCAN single point, 3 runs (4 atoms, spin-polarised): from 28 s (4,116 k-points) to 76 s (4,140 k-points) on 4 vCPUs (Intel Xeon), summing to 2.6 min.", "Together these used 4.0 vCPU-hours.", "These runs were for 5 cuts of its faces together."]}}